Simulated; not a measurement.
{"formula": "RuGe", "space_group": "Pm-3m", "property": "relaxed structure and formation energy", "method": {"name": "r²SCAN", "program": "dft", "known_error": "On alloys and other crystals with few anions or none in our tests, it missed measured formation enthalpies by 0.05 eV per atom and volumes by 1.5% on average. Its competing phases and elements may have used one too. Put on one zero, their energies agreed within 0.13 meV per atom in nine of ten, but about one magnetic run in fifty ended in another state."}, "notes": ["A learned potential took the relaxation's first steps, and DFT finished it. No distortion of lower symmetry was looked for, except any that an order of spins or orbitals brings, so the crystal may be unstable against one.", "The hull is built from a list of measured and predicted phases of these elements, in the same method. Most of those were relaxed by a learned potential and then loosely by DFT, which in a few left the potential's cell as it was.", "In our tests the cohesive energies of 22 transition metals missed by 0.4 eV per atom on average, and a compound carries its elements' errors in proportion.", "The states at the Fermi level are averaged over about 0.1 eV.", "The formation energy is relative to hcp Ru and diamond Ge."], "structure": {"cell": {"a": 3.009}, "sites": [["Ru", "1a", 0, 0, 0], ["Ge", "1b", 0.5, 0.5, 0.5]], "relaxed_in": "r²SCAN", "before_relaxation": {"source": "a calculated one from the Open Quantum Materials Database", "space_group": "Pm-3m", "cell": {"a": 3.037}, "sites": [["Ru", "1a", 0, 0, 0], ["Ge", "1b", 0.5, 0.5, 0.5]]}}, "values": {"formation_energy_eV_per_atom": -0.214, "energy_above_hull_meV_per_atom": 57, "cohesive_energy_eV_per_atom": 5.3, "band_gap_eV": 0.0, "states_at_fermi_level_per_eV_per_atom": 0.18, "unenhanced_sommerfeld_coefficient_mJ_per_K2_per_mol_of_atoms": 0.43, "density_g_per_cm3": 10.58, "volume_Å3_per_atom": 13.63, "magnetic_order": "none", "dimensions_of_bonding": 3, "is_polar": false, "nearest_neighbours_Å": {"Ru–Ge": 2.61}, "neighbours": {"Ru": "8 Ge at 2.61 Å and 6 Ru at 3.01 Å", "Ge": "8 Ru at 2.61 Å and 6 Ge at 3.01 Å"}, "lowest_mixture_of_other_formulas": [{"formula": "Ru2Ge3", "space_group": "Pbcn", "share_of_atoms": 0.833, "formation_energy_eV_per_atom": -0.326, "structure_is_from": "the Materials Project"}, {"formula": "Ru", "share_of_atoms": 0.167}], "energy_above_that_mixture_meV_per_atom": 57}, "measured": ["Measured on RuGe (B20 cubic, P213): band gap 0.15 eV (ceramic, electrical resistivity)."], "notes_on_the_results": {"notes": ["Another structure of this formula, one from the Materials Project in space group P2_13, lies 50 meV per atom below the crystal. That structure has a formation energy of −0.264 eV per atom and 14.3 Å³ per atom, and is listed with 8 atoms in its primitive cell. On its own mesh of k-points, that structure's gap is 0.2 eV in r²SCAN (a full calculation, which looks between those k-points, may find it up to 1 eV narrower, or closed). The Materials Project or the COD lists a sample in that space group.", "The relaxed crystal is itself among the listed phases, one built by analogy with a form of RuSi.", "No lower state came from starting with parallel spins.", "Its electrons could fill whole bands, but these overlap the next by at least 1.22 eV."]}, "run_times": {"relaxation_and_ground_state": ["The learned potential PET-MAD, first guess at the structure, which DFT may not use (2 atoms): 11 s on 4 vCPUs (AMD EPYC).", "r²SCAN single point, 4 runs (2 atoms): from 6 s (500 k-points, spin-polarised) to 6 s (2,048 k-points, spin-polarised, light settings) on 4 vCPUs (AMD EPYC), summing to 24 s.", "r²SCAN relaxation, 2 runs (2 atoms, 5 steps): 9 s (3,456 k-points) and 10 s (8,788 k-points) on 4 vCPUs (AMD EPYC).", "r²SCAN single point with band energies (2 atoms, 1,458 k-points, bands at 288 k-points): 8 s on 4 vCPUs (Intel Xeon Platinum 8488C).", "Together these used 4.1 vCPU-minutes."]}}